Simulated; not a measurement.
{"material": "amorphous Si₇₀Al₃₀ oxynitride with 20% N", "family": "silicate glasses and oxynitrides", "design": {"base": "Si", "second": "Al", "second_percent": 30, "third": null, "third_percent": 0, "fourth": null, "fourth_percent": 0, "nitrogen": 20}, "nominal_atomic_percent": {"Al": 11.19, "N": 12.54, "O": 50.17, "Si": 26.1}, "method": "One cell of this glass, which learned potentials quenched from the melt and DFT then relaxed. One cell's values scatter about the glass's. Springs kept the hot anions from pairing. So fast a quench leaves more disorder than a real glass has, and the composition may really crystallise or unmix. VASP then calculated the cells in r²SCAN+rVV10 at one k-point, without spin. A cell counts as relaxed if no force is over 0.15 eV/Å. A learned potential proposes how the ions follow a strain or a field, and directions in which it slides are pinned. That can leave one cell's modulus a fifth too high. The moduli are Voigt's averages, an upper bound. Neighbours are counted within 1.32 times the cation's usual distance to its three nearest anions, and their means are over the cations. The mean bond length averages each kind of bond's median. The formation energy is from the elements' crystals and molecules, whose runs had their own cutoff and k-meshes, with no correction. The electrons' responses are plain r²SCAN's. The spectrum is of independent electrons on a finer mesh, with the empty bands raised by HSE06's shift. Tauc's line is fitted where α is 30,000 to 200,000 per cm, and no gap is given where it ends well below the cells' lowest transitions. The index is at 633 nm, from ε∞ in a finite field, with that spectrum's dispersion.", "check_against_measurements": {"summary": "Against measurements on dense films and bulk glasses of oxides and oxynitrides, this method's mean error, and its root-mean-square error in a change, were: density 1% low and 5% (45 cases); Young's modulus 18% low and 21% (29 cases); index 1% high and 3% (34 cases); dielectric constant κ 3% low and 37% (76 cases); Tauc gap 13% low and 23% (31 cases, and 1 with no value). Over amorphous materials of all sorts, they were 1% high and 2% for 50 bond lengths, and 1% high and 13% for 53 coordination numbers. No formation energy or thermal conductivity was compared.", "properties": {"density": {"bar": "met", "least_change_taken_as_resolved": "12%"}, "Young's modulus": {"bar": "missed, with an error in a change of 21% (23% among films), against a bar of 11% and 64% for predicting no change", "least_change_taken_as_resolved": "26%"}, "refractive index": {"bar": "missed, with an error in a change of 4.1% among films, against a bar of 3.5% and 19% for predicting no change", "least_change_taken_as_resolved": "7%"}, "dielectric constant κ": {"bar": "missed, with an error in a change of 37% (45% among films), against a bar of 15% and 90% for predicting no change", "least_change_taken_as_resolved": "57%"}, "Tauc gap": {"bar": "missed, with an error in a change of 23%, against a bar of 9% and 39% for predicting no change", "least_change_taken_as_resolved": "26%"}, "mean bond length": {"bar": "missed, with an error in a change of 2.7% among films, against a bar of 2% and 22% for predicting no change", "least_change_taken_as_resolved": "4%"}, "mean coordination number": {"bar": "missed, with an error in a change of 13% (15% among films), against a bar of 10% and 69% for predicting no change", "least_change_taken_as_resolved": "17%"}}}, "atoms_in_the_cell": {"Al": 12, "N": 12, "O": 50, "Si": 25}, "density_g_per_cm3": 2.573, "youngs_modulus_gpa": 119.862, "mean_coordination": 4.054, "mean_bond_length_angstrom": 1.707, "formation_energy_ev_per_atom": -2.604, "bulk_modulus_gpa": 74.399, "shear_modulus_gpa": 48.666, "failures": [], "structure_from_the_learned_potential": {"cubic_cell_side_angstrom": 10.89, "positions_angstrom": {"Al": [[10.587, 1.024, 3.378], [6.831, 6.639, 9.007], [0.982, 6.632, 5.151], [3.719, 10.253, 3.902], [10.453, 4.795, 9.125], [7.878, 8.784, 0.308], [8.795, 0.707, 1.42], [5.109, 3.206, 2.22], [6.094, 0.87, 0.229], [2.719, 9.174, 1.173], [9.936, 4.178, 5.878], [4.431, 1.865, 8.659]], "N": [[10.277, 10.136, 3.829], [2.282, 5.307, 5.069], [6.99, 1.291, 5.214], [3.43, 1.043, 3.121], [3.463, 7.717, 0.46], [3.249, 3.771, 2.781], [6.48, 9.937, 0.15], [7.6, 1.794, 0.591], [2.846, 4.31, 10.502], [6.59, 3.277, 3.305], [2.483, 10.833, 0.549], [5.17, 6.055, 9.966]], "O": [[5.085, 4.539, 0.991], [10.156, 5.58, 10.689], [2.06, 9.844, 4.211], [0.968, 2.096, 3.734], [7.527, 7.748, 7.918], [10.637, 0.784, 1.529], [4.905, 8.601, 9.148], [7.605, 5.652, 4.35], [0.96, 4.744, 1.682], [6.306, 3.832, 5.911], [4.746, 1.768, 1.079], [9.249, 8.578, 10.202], [0.97, 9.306, 1.739], [7.064, 5.065, 8.417], [6.853, 10.216, 8.332], [8.838, 1.434, 3.097], [7.36, 10.107, 3.609], [2.045, 2.321, 1.103], [2.656, 4.123, 7.676], [3.961, 9.014, 2.529], [1.351, 7.621, 6.509], [0.561, 3.403, 9.349], [5.049, 0.509, 9.636], [8.758, 7.868, 3.694], [9.558, 5.799, 2.437], [9.562, 3.486, 1.281], [5.085, 10.161, 4.947], [10.131, 5.821, 5.051], [9.436, 9.69, 7.905], [7.397, 4.744, 0.628], [5.179, 3.252, 9.482], [8.736, 9.739, 1.65], [7.462, 2.447, 7.677], [0.757, 8.531, 8.923], [5.759, 6.875, 1.862], [10.858, 10.569, 10.174], [3.283, 6.519, 2.851], [9.371, 4.382, 7.548], [2.986, 2.778, 5.316], [0.687, 7.62, 3.752], [5.017, 1.708, 7.058], [0.466, 5.973, 8.258], [7.552, 9.57, 6.004], [8.887, 3.224, 4.871], [7.249, 7.125, 10.753], [4.985, 5.277, 4.235], [2.865, 7.06, 8.703], [2.758, 1.941, 9.025], [8.735, 3.495, 9.703], [0.593, 3.538, 6.155]], "Si": [[0.774, 9.187, 3.538], [6.651, 10.505, 5.022], [2.119, 3.41, 9.096], [2.254, 3.927, 1.213], [4.247, 7.449, 1.959], [3.99, 7.379, 9.79], [8.802, 9.427, 3.32], [2.13, 3.951, 6.134], [8.226, 3.358, 0.361], [8.016, 3.823, 8.276], [7.816, 2.3, 4.082], [1.352, 7.271, 8.07], [2.565, 2.342, 3.811], [7.896, 9.259, 7.542], [10.288, 4.966, 1.256], [6.369, 2.287, 6.471], [4.517, 4.451, 10.291], [3.411, 5.236, 3.833], [5.79, 9.918, 9.498], [3.18, 1.196, 1.424], [9.025, 6.283, 3.871], [6.408, 4.558, 4.464], [0.762, 10.706, 0.668], [6.273, 5.936, 0.597], [10.284, 9.31, 9.255]]}}, "structure_relaxed_by_dft": {"cubic_cell_side_angstrom": 10.876, "positions_angstrom": {"Al": [[10.57, 1.027, 3.381], [6.832, 6.63, 8.991], [0.969, 6.625, 5.144], [3.714, 10.241, 3.895], [10.414, 4.788, 9.122], [7.872, 8.772, 0.313], [8.791, 0.707, 1.414], [5.106, 3.2, 2.221], [6.088, 0.873, 0.219], [2.705, 9.155, 1.17], [9.923, 4.174, 5.876], [4.412, 1.854, 8.65]], "N": [[10.262, 10.124, 3.835], [2.277, 5.308, 5.066], [6.983, 1.286, 5.207], [3.432, 1.043, 3.111], [3.465, 7.707, 0.455], [3.249, 3.774, 2.778], [6.477, 9.931, 0.149], [7.599, 1.791, 0.576], [2.837, 4.309, 10.492], [6.589, 3.281, 3.299], [2.48, 10.817, 0.543], [5.163, 6.044, 9.955]], "O": [[5.09, 4.529, 0.988], [10.142, 5.588, 10.682], [2.059, 9.823, 4.195], [0.969, 2.095, 3.734], [7.541, 7.727, 7.9], [10.631, 0.793, 1.533], [4.911, 8.58, 9.13], [7.588, 5.654, 4.358], [0.962, 4.747, 1.69], [6.295, 3.82, 5.907], [4.748, 1.766, 1.079], [9.231, 8.573, 10.175], [0.957, 9.294, 1.733], [7.036, 5.054, 8.402], [6.855, 10.194, 8.315], [8.822, 1.429, 3.09], [7.344, 10.101, 3.584], [2.044, 2.323, 1.105], [2.654, 4.111, 7.672], [3.962, 9.012, 2.517], [1.335, 7.614, 6.503], [0.546, 3.402, 9.347], [5.048, 0.508, 9.616], [8.733, 7.862, 3.692], [9.54, 5.791, 2.446], [9.563, 3.481, 1.283], [5.079, 10.135, 4.939], [10.116, 5.819, 5.058], [9.445, 9.678, 7.876], [7.405, 4.747, 0.65], [5.166, 3.237, 9.473], [8.736, 9.728, 1.642], [7.45, 2.431, 7.677], [0.764, 8.51, 8.931], [5.757, 6.866, 1.868], [10.84, 10.561, 10.161], [3.28, 6.517, 2.845], [9.35, 4.382, 7.536], [2.988, 2.78, 5.309], [0.682, 7.602, 3.74], [4.997, 1.698, 7.049], [0.458, 5.956, 8.254], [7.557, 9.553, 5.98], [8.88, 3.226, 4.867], [7.238, 7.118, 10.736], [4.974, 5.271, 4.241], [2.867, 7.042, 8.681], [2.743, 1.935, 9.03], [8.729, 3.519, 9.693], [0.59, 3.532, 6.157]], "Si": [[0.765, 9.172, 3.531], [6.644, 10.487, 5.008], [2.104, 3.405, 9.09], [2.252, 3.928, 1.216], [4.245, 7.446, 1.954], [3.99, 7.363, 9.772], [8.792, 9.421, 3.313], [2.126, 3.95, 6.125], [8.221, 3.355, 0.369], [7.997, 3.816, 8.264], [7.809, 2.301, 4.078], [1.349, 7.254, 8.065], [2.565, 2.335, 3.806], [7.902, 9.243, 7.52], [10.277, 4.968, 1.263], [6.354, 2.271, 6.467], [4.507, 4.445, 10.274], [3.404, 5.237, 3.832], [5.789, 9.902, 9.485], [3.178, 1.191, 1.413], [9.009, 6.282, 3.878], [6.398, 4.553, 4.462], [0.76, 10.704, 0.668], [6.266, 5.924, 0.599], [10.279, 9.3, 9.237]]}}, "run_times": ["melt and quench on the learned potential PET-MAD-S 1.6 (with VASP's single points, to correct its pressure), 6 runs (99 to 102 atoms): 4,053 to 7,033 s each on 4 vCPUs (AMD EPYC).", "r²SCAN+rVV10 relaxation in VASP, 6 runs (99 to 102 atoms): 132 to 556 s each on 16 vCPUs (AMD EPYC, Intel Xeon).", "r²SCAN response to a field in VASP, 4 runs (99 to 102 atoms): 848 to 1,793 s each on 16 vCPUs (AMD EPYC, Intel Xeon).", "r²SCAN response to a field in VASP (again, by damped steps, as the Born charges had missed their sum rule), 2 runs (102 atoms): 1,173 to 4,031 s each on 16 vCPUs (AMD EPYC).", "r²SCAN+rVV10 force constants in VASP, 4 runs (99 to 102 atoms): 459 to 574 s each on 16 vCPUs (AMD EPYC, Intel Xeon).", "r²SCAN+rVV10 elastic constants in VASP, 6 runs (99 to 102 atoms): 558 to 1,113 s each on 16 vCPUs (AMD EPYC, Intel Xeon).", "HSE06 levels in VASP, 4 runs (99 to 102 atoms): 126 to 255 s each on 16 vCPUs (AMD EPYC).", "r²SCAN optical spectrum in VASP, 4 runs (99 to 102 atoms): 358 to 476 s each on 16 vCPUs (AMD EPYC, Intel Xeon)."]}